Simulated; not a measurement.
{"material": "amorphous Si₅₀La₄₁Ti₉ oxynitride with 33% N", "family": "silicate, aluminate and oxynitride glasses", "design": {"Al": 0, "Mg": 0, "Sr": 0, "La": 41, "Y": 0, "Sc": 0, "Ta": 0, "Ti": 9, "nitrogen": 33}, "nominal_atomic_percent": {"Si": 19.68, "La": 16.14, "Ti": 3.54, "O": 40.63, "N": 20.01}, "method": "A learned potential (a NEP fitted to r²SCAN) cooled 16 melts of about 399 atoms from 3763 K at 7 K/ps in LAMMPS. Anions were kept from pairing in the melts, and any percentage of N in the name is of the anions. The densities and neighbours are the potential's, at 300 K, over the 16 that stayed amorphous. The mean coordination counts the anions around a cation, which lie within 3.2 Å of La, 2.1 Å of Si and 2.55 Å of Ti, or 0.1 Å more for nitrogen. The neighbours are counted in the same way. The rest are means over small cells, which the potential quenched faster. r²SCAN in the DFT code relaxed the atoms without spin, in a cell whose volume the potential had set, and HSE06 was run on the result. A gap lies between a cell's highest filled and lowest empty levels at Γ, so tail and defect states count. The formation energy is from the elements' crystals and O₂ and N₂ molecules, with no correction. The quench is many orders of magnitude faster than any real melt's, and the glass has no hydrogen or pores, so a deposited film may be denser or lighter. This composition may crystallise, unmix or lose nitrogen when it is really melted.", "check_against_measurements": {"summary": "This method's density was compared with 56 measurements on bulk silicate, aluminate and oxynitride glasses, of which 23 were new after the potential's last refit. It was 4% low on average and 11% low at worst, in the only glass with Ta, and a change between two glasses was off by 3.7% (root mean square). Only one glass had Ti, and every one with nitrogen also had Mg, Sr, Sc, Y or La. The number density is the same quantity over the known mean mass, so it has the same errors. No deposited film was compared, and nor was any gap, formation energy or coordination number.", "properties": {"density": {"bar": "met", "least_change_taken_as_resolved": "8%"}, "number density": {"bar": "met", "least_change_taken_as_resolved": "8%"}}}, "density_g_per_cm3": {"mean": 4.554, "standard_error": 0.011}, "atoms_per_nm3": {"mean": 70.437, "standard_error": 0.122}, "mean_coordination": {"mean": 5.413, "standard_error": 0.012}, "formation_energy_ev_per_atom": {"mean": -2.652, "standard_error": 0.013}, "r2scan_gap_ev": {"mean": 2.664, "standard_error": 0.066}, "hse06_gap_ev": {"mean": 3.695, "standard_error": 0.077}, "each_glass_density_g_per_cm3": [4.499, 4.563, 4.547, 4.509, 4.561, 4.519, 4.473, 4.551, 4.587, 4.609, 4.651, 4.592, 4.542, 4.552, 4.572, 4.539], "neighbours": {"La": {"O": {"number": 5.263, "distance_angstrom": 2.577}, "N": {"number": 1.991, "distance_angstrom": 2.702}}, "Si": {"O": {"number": 2.114, "distance_angstrom": 1.655}, "N": {"number": 1.885, "distance_angstrom": 1.721}}, "Ti": {"O": {"number": 2.695, "distance_angstrom": 1.969}, "N": {"number": 2.19, "distance_angstrom": 2.0}}}, "small_cells": {"asked": 6, "relaxed": 6, "with_hse06": 6, "whose_relaxation_ended_early": 0, "with_crystalline_order": 0}, "run_times": ["a learned potential's quench at 7 K/ps in LAMMPS, 4 melts to a run, 4 runs (399 to 401 atoms): 3,867 to 3,910 s each on 4 vCPUs (AMD EPYC).", "a learned potential's quench of 6 small cells in LAMMPS (79 atoms): 217 s on 4 vCPUs (AMD EPYC).", "r²SCAN relaxation, 6 runs (79 to 81 atoms): 48 to 224 s each on 16 vCPUs (AMD EPYC, Intel Xeon).", "r²SCAN single point, 6 runs (79 to 81 atoms): 7 to 12 s each on 16 vCPUs (AMD EPYC, Intel Xeon).", "HSE06 single point, 6 runs (79 to 81 atoms): 15 to 41 s each on 16 vCPUs (AMD EPYC, Intel Xeon)."]}